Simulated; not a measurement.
{"formula": "CuI", "space_group": "F-43m", "property": "relaxed structure and ground state", "method": {"name": "AM05", "program": "VASP 6.6.1", "in_general": "The crystal is relaxed with density functional theory in VASP, a plane-wave PAW code, using AM05, a GGA functional, with spin. DFT starts from a learned potential's guess (PET-MAD or PET-OMat) where that lies near the starting structure, and from the starting structure too where the guess goes far. A few collinear magnetic orders are tried wherever a moment survives, and the relaxation keeps the starting symmetry unless such an order lowers it. All this is at 0 K, for perfectly ordered crystals, without zero-point energy, spin–orbit coupling, a Hubbard U or long-range dispersion forces. VASP gives the energies, forces and stresses, and our own optimiser moves the atoms and the cell, with the stress corrected for the finite cutoff.", "caveats": ["Spin–orbit coupling, which is left out, may narrow this gap. In our tests on 207 iodides, pooled over methods from PBE and r²SCAN to hybrids and G₀W₀, it took 0.2 eV off the gap in the median, and up to 0.5."]}, "structure": {"cell": {"a": 5.971}, "sites": [["Cu", "4a", 0, 0, 0], ["I", "4c", 0.25, 0.25, 0.25]], "relaxed_in": "AM05", "starting_structure": "a measured one from the Crystallography Open Database", "before_relaxation": {"space_group": "F-43m", "cell": {"a": 6.054}, "sites": [["Cu", "4a", 0, 0, 0], ["I", "4c", 0.25, 0.25, 0.25]]}}, "values": {"volume_Å3_per_atom": 26.61, "density_g_per_cm3": 5.94, "formation_energy_eV_per_atom": -0.093, "band_gap_eV": 1.25, "least_direct_gap_eV": 1.25, "magnetic_order": "none"}, "measured": ["Measured at an unlisted temperature: a = 6.054 Å (Hull and Keen, Physical Review B, 1994; COD 9013920). The relaxed volume is 4.1% smaller."], "notes_on_the_results": {"notes": ["Relaxed CuI: space group F-43m, 2 atoms in the primitive cell, 26.61 Å³ per atom, 5.94 g/cm³", "Neighbours: Cu has 4 I at 2.59 Å [CuI₄ tetrahedron]. I has 4 Cu at 2.59 Å.", "Formation energy: −0.093 eV per atom, from fcc Cu (space group Fm-3m) and solid I₂ (space group Cmce).", "Magnetism: no moments. No lower state came from starting with parallel or opposed spins.", "Band gap (AM05): 1.25 eV, direct, at Γ. Spin–orbit coupling, which is left out, may narrow this gap. In our tests on 207 iodides, pooled over methods from PBE and r²SCAN to hybrids and G₀W₀, it took 0.2 eV off the gap in the median, and up to 0.5."]}, "run_times": {"this_calculation": ["VASP, AM05 single point, 5 runs: from 5 s (2 atoms, 128 k-points, light settings) to 16 s (4 atoms, 64 k-points, spin-polarised, light settings) on 16 vCPUs, summing to 46 s.", "The learned potential PET-OMat, finite-difference Hessian to precondition DFT's relaxation (2 atoms): 10 s on 4 vCPUs (AMD EPYC).", "VASP, AM05 relaxation (2 atoms, 5×5×5 k-mesh, 2 steps): 12 s on 16 vCPUs (AMD EPYC).", "VASP, AM05 single point with band energies (2 atoms, 6×6×6 k-mesh, bands at 53 k-points): 11 s on 16 vCPUs (AMD EPYC).", "Together these used 19 vCPU-minutes."]}}